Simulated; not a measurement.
{"reaction": "InEt2 → InEt + Et", "what": "Loss of Et from diethylindium as a radical, in the gas", "ligands": {"Et": "ethyl"}, "about": "Each species is calculated as one uncharged molecule in vacuum, in its lowest form found, whatever its form in a real solid, liquid or vapour. Molecules are chosen to fill series, and some have never been made.", "series": ["Loss of Et from MEt2 as a radical, in the gas", "Loss of X from InX2 as a radical, in the gas", "Loss of Et from InEtₙ as a radical, in the gas"], "method": {"program": "The DFT code, in Gaussian basis sets, with all electrons and scalar relativity (X2C).", "structures": "Shapes, conformers and spins were searched with the learned potential OrbMol-v2. The lowest few of each spin were then relaxed in PBE0-D3(BJ), which also gave the harmonic vibrations. That used x2c-TZVPPall on C and H, and the energies' basis on other atoms.", "energies": "Single points on those structures, each with a search for lower electronic states, in x2c-TZVPPall (quadruple zeta from K on) with added diffuse functions, and with no counterpoise correction. Open shells are unrestricted, and so is a singlet where that lowers it. Each species has the spin that is lowest in ωB97M-V, which is the main method. ωB97M(2) is a double hybrid.", "CCSD(T)": "On restricted Hartree–Fock orbitals, in x2c-TZVPPall, plus MP2's change on going to x2c-QZVPPall with added diffuse functions. Hf to Hg instead have cc-pwCVTZ-PP and cc-pwCVQZ-PP, with core potentials. The valence is correlated, with any shells just under it, and the rest is frozen. It isn't extrapolated to a complete basis.", "thermal_terms": "An ideal gas at 1 bar, of rigid rotors with PBE0-D3(BJ)'s unscaled harmonic vibrations. The entropy of modes under about 100 cm⁻¹ is damped by Grimme's formula. Only one conformer counts, so entropies and free energies of floppy molecules are rough. All the methods share these terms, and the spin–orbit shift.", "charges_and_bond_orders": "Intrinsic charges and spin populations come from the DFT code's own form of intrinsic atomic orbitals, and bond orders are Wiberg–Mayer indices in similar orbitals.", "spin_orbit_coupling": "Its shift is that of self-consistent two-component PBE0, in a triple-zeta basis with spin–orbit core potentials on heavy atoms. A light degenerate radical has its first-order lowering instead, and a free F, Cl or Br atom has its hydride's shift plus that lowering (an atom's from the DFT code's built-in PBE atom)."}, "check_against_measurements": "This reaction counts as unchecked, as the check had too few cases like it. On 36 measured main-group bond enthalpies (nearly all to H, halogens or alkyls, and none of them to Ga or In), ωB97M-V is off by a mean of 10 kJ/mol (3.1%), and passes the marks that were set beforehand.", "check_of_the_search": "Of 139 random reactions that were searched again, with 2.5 times the effort and other random starts, 0 of 263 species and 2 of 32 saddles came out over 4 kJ/mol lower. The largest fall in a barrier was 41 kJ/mol (13%). The reaction enthalpies moved by a mean of 0.1 kJ/mol (0.04%). That leaves out 1 whose repeat hadn't ended.", "products_less_reactants": {"enthalpy_at_298_K_kJ_per_mol": {"ωB97M-V": 94.6, "PBE0-D3(BJ)": 93.9, "r²SCAN-D4": 90.7, "ωB97M(2)": 95.8, "CCSD(T)": 85.5}, "agreement": "The 5 values agree on its sign. They span 10 kJ/mol, or 11% of ωB97M-V's.", "its_parts_kJ_per_mol": {"ωB97M-V electronic energy": 106.0, "spin–orbit shift": 0.1, "PBE0-D3(BJ) zero-point energy": -13.8, "heating to 298 K": 2.2}, "PBE0-D3(BJ)_entropy_at_298_K_J_per_mol_K": 165, "ωB97M-V_Gibbs_energy_at_1_bar_kJ_per_mol": {"298 K": 46, "500 K": 10, "700 K": -25}, "D3(BJ)_dispersion's_part_of_PBE0's_value_kJ_per_mol": 7.1}, "the_broken_bond_in_PBE0-D3(BJ)": {"ligand": "Et", "distances_Å": {"In–C": 2.22}, "bond_order": 0.84, "relaxed_force_constant_N_per_m": 139, "ligand's_intrinsic_charge_e": -0.28, "ligand's_Bader_charge_e": -0.36, "electronic_energy_to_part_the_unrelaxed_fragments_kJ_per_mol": 136, "their_relaxation_afterwards_kJ_per_mol": {"the rest": -1, "the ligand": -30}}, "ceilings_on_the_rate": {"method": "A rough ceiling, as no path was searched: the equilibrium constant, times the rate at which the two products would rejoin if every collision of hard spheres 5 Å across did so, and at most kT/h. A barrier to rejoining, a change of spin or the need to line up makes the real rate lower, perhaps by powers of ten. It's the forward rate alone, in the high-pressure limit, so a small molecule at a reactor's pressure can be far slower, and a surface far faster. The rates aren't checked against measurements, and an error of 10 kJ/mol changes one 8-fold at 300 °C. The methods share their entropies, whose error can be tenfold too, and isn't in the spread.", "200 °C": {"log10_of_the_rate_per_s": {"ωB97M-V": 8.3, "PBE0-D3(BJ)": 8.3, "r²SCAN-D4": 8.7, "ωB97M(2)": 8.1, "CCSD(T)": 9.3}, "spread_across_methods_in_powers_of_ten": 1.1, "in_ωB97M-V": {"set_by": "the products' parting", "ΔH_kJ_per_mol": 94, "log10_of_the_prefactor_of_exp(−ΔH/RT)_per_s": 18.6}}, "300 °C": {"log10_of_the_rate_per_s": {"ωB97M-V": 10.1, "PBE0-D3(BJ)": 10.2, "r²SCAN-D4": 10.5, "ωB97M(2)": 10.0, "CCSD(T)": 10.9}, "spread_across_methods_in_powers_of_ten": 0.9, "in_ωB97M-V": {"set_by": "the products' parting", "ΔH_kJ_per_mol": 93, "log10_of_the_prefactor_of_exp(−ΔH/RT)_per_s": 18.5}}, "400 °C": {"log10_of_the_rate_per_s": {"ωB97M-V": 11.4, "PBE0-D3(BJ)": 11.4, "r²SCAN-D4": 11.7, "ωB97M(2)": 11.3, "CCSD(T)": 12.1}, "spread_across_methods_in_powers_of_ten": 0.8, "in_ωB97M-V": {"set_by": "the products' parting", "ΔH_kJ_per_mol": 92, "log10_of_the_prefactor_of_exp(−ΔH/RT)_per_s": 18.5}}}, "species": [{"species": "InEt2", "name": "diethylindium", "formula": "C4H10In", "spin": "doublet", "⟨S²⟩_in_ωB97M-V": 0.755, "starts_relaxed": {"by the learned potential": 32, "by DFT, until clearly higher": 3}, "in_PBE0-D3(BJ)": {"bonds_to_the_centre": [{"ligand": "Et", "count": 2, "distances_Å": {"In–C": 2.22}, "bond_order": 0.84, "relaxed_force_constant_N_per_m": 139, "ligand's_intrinsic_charge_e": -0.28}], "angles_degrees": {"C–In–C": [116]}, "centre's_charge_e": {"intrinsic": 0.57, "Bader": 0.73}, "centre's_intrinsic_spin_population": 0.69, "dipole_moment_D": 0.46, "highest_filled_level_eV": -4.77, "orbital_gap_eV": 2.58, "zero_point_energy_kJ_per_mol": 333.9, "entropy_at_298_K_J_per_mol_K": 397, "strongest_harmonic_infrared_bands_[cm⁻¹,km/mol]": [[446, 33], [1142, 68], [3020, 120], [3077, 38], [3112, 76]], "atoms_Å": "In 0.000 0.000 0.000; C 3.115 -0.315 -0.135; C 2.018 -0.167 0.909; H 4.109 -0.371 0.322; H 2.990 -1.222 -0.733; H 3.131 0.525 -0.833; H 2.156 0.733 1.514; H 2.000 -1.010 1.603; C -1.448 0.367 -2.835; C -0.073 0.324 -2.194; H -2.064 1.166 -2.418; H -1.994 -0.566 -2.683; H -1.390 0.534 -3.916; H 0.545 -0.474 -2.616; H 0.475 1.259 -2.354"}}, {"species": "InEt", "name": "ethylindium", "formula": "C2H5In", "spin": "singlet", "spins_tried": ["singlet", "triplet"], "starts_relaxed": {"by the learned potential": 22, "by DFT, until clearly higher": 6}, "in_PBE0-D3(BJ)": {"bonds_to_the_centre": [{"ligand": "Et", "count": 1, "distances_Å": {"In–C": 2.249}, "bond_order": 0.85, "relaxed_force_constant_N_per_m": 137, "ligand's_intrinsic_charge_e": -0.39}], "centre's_charge_e": {"intrinsic": 0.39, "Bader": 0.5}, "dipole_moment_D": 0.2, "highest_filled_level_eV": -5.18, "orbital_gap_eV": 3.66, "zero_point_energy_kJ_per_mol": 164.4, "entropy_at_298_K_J_per_mol_K": 306, "strongest_harmonic_infrared_bands_[cm⁻¹,km/mol]": [[406, 63], [920, 17], [3009, 120], [3063, 38], [3080, 70]], "atoms_Å": "In 0.000 0.000 0.000; C -1.044 1.666 -2.484; C 0.227 0.957 -2.023; H -1.892 0.978 -2.555; H -1.343 2.460 -1.792; H -0.940 2.135 -3.468; H 1.067 1.661 -1.981; H 0.519 0.183 -2.742"}}, {"species": "Et", "name": "ethyl radical", "formula": "C2H5", "smiles": "[CH2]C", "spin": "doublet", "⟨S²⟩_in_ωB97M-V": 0.753}], "run_times": ["search over shapes, conformers and spins, with the learned potential OrbMol-v2, 3 runs (7 to 15 atoms): 14 to 70 s each on 4 vCPUs (AMD EPYC, Intel Xeon).", "PBE0-D3(BJ) relaxations and vibrations, in the DFT code (15 atoms): 145 s on 8 vCPUs (AMD EPYC).", "single points in four functionals, with PBE0's charges and bond orders, in the DFT code (15 atoms): 72 s on 8 vCPUs (AMD EPYC).", "PBE0-D3(BJ) relaxations and vibrations, in the DFT code, 2 runs (7 to 8 atoms): 20 to 223 s each on 4 vCPUs (AMD EPYC).", "single points in four functionals, with PBE0's charges and bond orders, in the DFT code, 2 runs (7 to 8 atoms): 19 to 101 s each on 4 vCPUs (AMD EPYC).", "PBE0 single points without and with spin–orbit coupling, in the DFT code, 3 runs (7 to 15 atoms): 6 to 56 s each on 4 vCPUs (AMD EPYC).", "CCSD(T) in a triple-zeta basis, and MP2 in a quadruple-zeta one, in the DFT code (15 atoms): 305 s on 16 vCPUs (AMD EPYC).", "CCSD(T) in a triple-zeta basis, and MP2 in a quadruple-zeta one, in the DFT code (8 atoms): 23 s on 8 vCPUs (AMD EPYC).", "CCSD(T) in a triple-zeta basis, and MP2 in a quadruple-zeta one, in the DFT code (7 atoms): 9 s on 4 vCPUs (AMD EPYC).", "PBE0-D3(BJ) single points of the two unrelaxed fragments, in the DFT code (8 atoms): 11 s on 4 vCPUs (AMD EPYC)."]}